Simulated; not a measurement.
{"formula": "RbH2PO3", "space_group": "P2_1/c", "property": "point defect", "of": {"defect": "interstitial Li"}, "method": {"name": "r²SCAN supercell at one k-point, searched from several starting structures in PBEsol, corrected for its size, and set against HSE06's band edges", "program": "VASP 6.6.1, with our DFT code for the band edges and the permittivity, and pydefect 0.10.1 for the correction"}, "notes": ["Charges from +1 to −1 were calculated, in a supercell of 112 atoms whose images lie 11.5 Å apart. There, at one mean-value k-point, away from Γ, VASP relaxed seven defect structures with PBEsol, and then, with r²SCAN, the best at each charge that the defect held. A relaxation stops, often at its first step in the second functional, once it is predicted to gain under 4 meV more in the first or 8 meV in the second, and that gain is counted. One that runs out of steps may have up to 50 meV left. The size correction (after Kumagai and Oba) uses a static permittivity of 4.7 to 5.6 by axis.", "By these energies the crystal can't form from H₂ and O₂ at 1000 K and 1 bar (−0.71 eV for H and −1.10 eV for O), so, of the growths that its competing phases allow, the one that needs the least of those gases is taken, whether or not it is the best. These energies put the crystal 4 meV per atom above its competing phases of other formulas, which is within the functional's error, so it is taken as level with them, which narrows the chemical potentials' range or fixes them. From its element at 0 K, whatever else that would form, it costs 2.35 eV less.", "Only its likeliest places were calculated, so a lower one may have been missed. Only the nearest neighbours are listed, so longer bonds may be left out. HSE06 often makes so wide a gap too narrow, by a few tenths of an eV or, in the widest, by over 2 eV, so levels may lie further from one edge or both than is given, and one just inside the true gap may be missed. The edges' error also passes into the formation energies of charged states, and of those with a shallow or localised carrier.", "The remaining notes are on the crystal's structure and ground state.", "The gap in r²SCAN is typically 20 to 30% too narrow, by our tests."], "caution": "Some of these results are doubtful; see the notes after them.", "values": {"host_band_gap_eV": 8.1, "stable_charges": [1], "further_charges_may_be_stable": true, "transition_levels": [], "formation_energy_with_fermi_level_at_valence_band_top_eV": {"+1": -2.91}, "formation_energy_with_fermi_level_in_mid_gap_eV": 1.14, "growth_for_these_energies": {"chemical_potentials_from_elements_at_0_K_eV": {"Li": -2.35}, "in_equilibrium_with": ["solid PH₃ from our own calculations", "solid Rb₂HPO₃ (structure by analogy)", "solid RbH₂PO₄ from the Materials Project", "solid RbPO₃ from the Materials Project", "solid Rb₃LiP₂O₇ (structure by analogy)"]}}, "structure": {"cell": {"a": 7.547, "b": 8.695, "c": 12.535, "beta": 102.59}, "sites": [["Rb", "4e", 0.0531, 0.0192, 0.2305], ["Rb", "4e", 0.3992, 0.2408, 0.4875], ["H", "4e", 0.1945, 0.5906, 0.0187], ["H", "4e", 0.2676, 0.5916, 0.5487], ["H", "4e", 0.2357, 0.1505, 0.6931], ["H", "4e", 0.3704, 0.6384, 0.2444], ["P", "4e", 0.0719, 0.715, 0.0027], ["P", "4e", 0.4738, 0.5022, 0.2529], ["O", "4e", -0.0008, 0.7368, 0.1036], ["O", "4e", 0.062, 0.1891, 0.604], ["O", "4e", 0.1943, 0.6436, 0.4815], ["O", "4e", 0.3297, 0.1291, 0.7612], ["O", "4e", 0.395, 0.0052, 0.1374], ["O", "4e", 0.4497, 0.5149, 0.847]], "relaxed_in": "r²SCAN", "starting_structure": "a measured one from the Crystallography Open Database"}, "ground_state": {"method": "r²SCAN", "program": "our DFT code", "energy_above_hull_meV_per_atom": 4, "magnetic_order": "none"}, "notes_on_the_results": {"notes": ["Aligned by the mean electrostatic potential, HSE06's valence-band top lies 0.77 eV below r²SCAN's, and its conduction-band bottom 0.25 eV above r²SCAN's, whose gap is 7.08 eV with the supercell's settings. Unless it is said below, a deep level stays put while those edges move, so its depth changes by that edge's shift.", "At a charge of +1, it has 3 O at 1.92 to 2.03 Å and 1 H at 2.13 Å. At a charge of −1, it has 1 H at 1.71 Å, 2 O at 1.99 to 2.07 Å and 1 P at 2.51 Å, and one H atom has moved 2.0 Å off its site.", "At a charge of −1 the defect has more electrons than its kind usually holds. The extra electrons may be trapped on the host's atoms beside it, and no run shows whether they would be lower if trapped far away.", "A charge more negative than 0 would be unusual for this defect, and isn't counted. Whether a charge more negative than +1 is stable isn't known, since that turns on an energy that this method can't give.", "These numbers aren't settled, and are only for information. With the Fermi level at the valence-band top, the formation energy came out at 3.92 eV at a charge of 0 and 8.29 eV at −1. Counted from the valence-band top, the runs put the level (+1/−1) at 5.60 eV.", "With the Fermi level less than 2.91 eV above the valence-band top its energy is below zero, so it would form until it had pushed the Fermi level back."], "on_the_method": {"known_error": "This sort of defect wasn't checked systematically, but donors' levels deeper than 0.1 eV were 0.4 eV from measured ones on average, and anion vacancies' 0.6 eV; formation energies were 0.5 eV off for Schottky and Frenkel pairs, nearly all in halides, and a like calculation of neutral oxygen vacancies was 0.8 eV off."}}, "run_times": {"this_property": ["Our DFT code, r²SCAN single point (56 atoms, 12 k-points): 10 s on 16 vCPUs (AMD EPYC).", "Our DFT code, HSE06 single point with band energies (56 atoms, 12 k-points, bands at 2 k-points): 3.8 min on 32 vCPUs (AMD EPYC).", "Our DFT code, r²SCAN single point with band energies (56 atoms, 24 k-points, bands at 4 k-points): 12 s on 16 vCPUs (AMD EPYC).", "Our DFT code, r²SCAN DFPT Γ-point phonons, permittivity and Born charges with their ground state (56 atoms, 12 k-points, further k-points of its own for the field's response): 2.8 min on 16 vCPUs (AMD EPYC).", "pydefect, finite-size charge corrections, 7 runs: 2 to 4 s each on 4 vCPUs, summing to 19 s.", "Its runs, timed or not, include those on the perfect crystal, and any on an element, but not those behind its hull of competing phases."]}}